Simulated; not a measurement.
{"material": "ZrC on GaN(000-1)", "family": "contacts to nitride semiconductors", "design": {"semiconductor": "GaN", "face": "(000-1)", "contact": "ZrC"}, "name": "ZrC on GaN(000-1)", "semiconductor": "GaN", "semiconductor_face": "(000-1)", "contact": "ZrC", "contact_structure": "rock salt", "contact_space_group": "Fm-3m", "spin": "none, so any magnetic order is left out", "terminating_element": null, "segregated_element": null, "method": "Periodic cells of alternating semiconductor and contact, each with two interfaces and its own orientation of the contact, which takes the strain. The learned potential PET-MAD chose each cell's endings and arrangement. Our DFT code then relaxed all but the semiconductor's middle in r²SCAN (PAW, 480 eV). A barrier joins r²SCAN's Fermi level to the bulk's HSE06 band edges through the electrostatic potential in that middle, with spin–orbit coupling in the valence edge. It is the named face's, and the interface energy is the mean of that face's and the opposite one's. The interface energy is against the bulk semiconductor and the strained contact, whose strain energy is the learned potential's, at the chemical potentials given, which are in the middle of any range that is left free, and against the pure element for any added atoms. That with no reservoir has each cell at the potentials that favour it least, of those that the two crystals allow. A relaxation has settled once its forces are under 0.12 eV/Å and the next step promises under 0.03 eV, or once they are under 0.35 eV/Å and two steps have gained under 0.03 eV.", "check_against_measurements": {"summary": "This method failed its comparison with measurements on such contacts. Against published electron barriers of 13 contacts on GaN and AlN, it was 1.16 eV off (root mean square), though studies of n-type and p-type layers differ by more than that among themselves. Within one study, the difference between two contacts was 1.00 eV off, which is worse than the 0.42 eV of predicting none. AlGaN₂, BN, most compounds and interface energies are unchecked. That comparison came before the search was made to favour stoichiometric faces, and a rerun of most of its cases was still worse than predicting none. The calculated gaps of GaN and AlN are 3.15 and 5.61 eV, against a measured 3.43 (Liu et al., MRS Proceedings) and 6.02 (Physical Review B 82, 075208, 2010). So these values are this method's, and aren't known to be a real contact's.", "properties": {}}, "notes": ["on this polar face the barrier is rough, as the potential's slope in the semiconductor's middle is followed in a straight line to the face", "every interface is clean and at 0 K; the search lets the outer 3 to 4 Å of each crystal mix, which for a reactive metal can take up most or all of the contact, as that may be only 11 Å thick", "the search is short and can miss the lowest arrangement, and the barriers have no image lowering or band bending", "the k-mesh is shifted to leave out the zone's centre, so states at a band's very edge aren't sampled; a negative barrier means that the Fermi level lies in the band, and its size is rough", "VASP supplied the band edges' small steps from the k-mesh to the true extrema, and the spin–orbit shift", "in choosing the cells, any more or less N than a stoichiometric face has was priced at whichever end of the semiconductor's range of chemical potentials favours it least", "the search could add or remove outer atoms, so the element that meets the contact needn't be the one that usually ends this face"], "caution": "Some of these results are doubtful; see the notes after them.", "electron_barrier_eV": 0.65, "hole_barrier_eV": 2.51, "hse06_band_gap_eV": 3.15, "interface_energy_J_per_m2": -0.98, "interface_energy_with_no_reservoir_J_per_m2": 1.55, "values_are": "means over the cells", "cells_without_a_result": 0, "barrier_standard_error_eV": 0.27, "barrier_standard_error_is": "from the 0.27 eV by which such a contact's cells usually scatter", "chemical_potentials_against_the_elements_eV": {"Ga": -0.65, "N": -0.65, "Zr": -1.07, "C": -1.07}, "cells": [{"contact_face": "(111)", "contact_strains_percent": [-4.3, -4.3], "area_angstrom2": 26.4, "formula": "C12Ga24N27Zr18", "electron_barrier_eV": 0.65, "hole_barrier_eV": 2.51, "interface_energy_J_per_m2": -0.98, "rough_electron_barrier_at_the_opposite_face_eV": -0.04, "k_mesh": [6, 6, 1], "largest_force_eV_per_angstrom": 0.119, "relaxation_settled": true, "thickest_mixed_layer_angstrom": 2.3, "contact_atoms": 30, "contact_atoms_over_3.6_angstrom_from_the_semiconductors": 15, "structure_from_the_learned_potential": {"lattice_angstrom": [[4.783, 2.761, 0.0], [-4.783, 2.761, 0.0], [1.832, -0.767, 37.727]], "species": ["Zr", "Zr", "Zr", "C", "C", "C", "Zr", "Zr", "Zr", "N", "N", "N", "Zr", "Ga", "N", "N", "N", "Ga", "Ga", "Ga", "Ga", "Ga", "N", "N", "N", "Ga", "Ga", "Ga", "N", "N", "N", "Ga", "Ga", "Ga", "N", "N", "N", "Ga", "Ga", "Ga", "N", "N", "N", "Ga", "Ga", "Ga", "N", "N", "N", "Ga", "Ga", "Ga", "N", "N", "N", "Ga", "Ga", "Ga", "Zr", "Zr", "N", "N", "N", "Zr", "Zr", "Zr", "C", "C", "C", "Zr", "Zr", "Zr", "C", "C", "C", "Zr", "Zr", "Zr", "C", "C", "C"], "cartesian_positions_angstrom": [[-0.234, 3.538, -14.568], [2.955, 3.546, -14.567], [1.353, 0.788, -14.569], [2.951, 1.711, -13.116], [-0.239, 1.699, -13.089], [1.367, 4.456, -13.115], [-1.874, 2.643, -11.847], [4.542, 2.575, -11.848], [1.392, 2.642, -11.778], [-1.81, 0.793, -10.546], [-0.224, 3.502, -10.255], [1.331, 0.812, -10.25], [-0.42, 1.593, -9.477], [-2.934, 3.67, -8.374], [-1.483, 2.787, -7.545], [0.078, 0.079, -7.545], [1.501, 2.709, -7.548], [0.118, 3.906, -8.379], [3.098, 3.628, -7.282], [-1.577, 2.862, -5.513], [0.098, -0.037, -5.514], [1.471, 2.69, -5.502], [-3.174, 3.672, -4.883], [3.178, 3.674, -5.127], [0.0, 3.697, -4.883], [-3.188, 3.682, -2.917], [3.188, 3.682, -2.917], [0.0, 3.682, -2.917], [-1.594, 2.761, -2.277], [0.0, 0.0, -2.277], [1.594, 2.761, -2.277], [-1.594, 2.761, -0.32], [0.0, 0.0, -0.32], [1.594, 2.761, -0.32], [-3.188, 3.682, 0.32], [3.188, 3.682, 0.32], [0.0, 3.682, 0.32], [-3.188, 3.682, 2.277], [3.188, 3.682, 2.277], [0.0, 3.682, 2.277], [-1.594, 2.761, 2.917], [0.0, 0.0, 2.917], [1.594, 2.761, 2.917], [-1.594, 2.766, 4.866], [0.001, 0.002, 4.867], [1.595, 2.764, 4.866], [-3.189, 3.684, 5.514], [3.189, 3.685, 5.506], [0.001, 3.683, 5.515], [-1.595, 0.924, 7.448], [-3.188, 3.685, 7.461], [-0.001, 3.685, 7.461], [4.777, 2.768, 8.091], [1.598, 2.767, 8.093], [-1.595, 2.758, 8.094], [-0.026, 0.018, 10.042], [1.627, 2.782, 10.045], [-1.597, 2.73, 10.047], [1.593, 0.938, 12.246], [-0.001, 3.697, 12.246], [-1.596, 4.499, 13.424], [0.101, 1.914, 13.426], [-3.294, 1.914, 13.426], [-0.028, 0.032, 14.841], [-1.596, 2.749, 14.843], [1.619, 2.793, 14.843], [1.594, 0.936, 16.141], [0.0, 3.697, 16.141], [-1.595, 0.937, 16.175], [3.189, 1.854, 17.596], [-3.192, 1.86, 17.596], [0.004, 1.861, 17.596], [-1.594, 2.775, 18.978], [-0.0, 0.015, 18.979], [1.596, 2.776, 18.978], [-1.593, 0.937, 20.378], [0.001, 3.698, 20.38], [1.595, 0.937, 20.378], [3.189, 1.854, 21.786], [0.001, 1.856, 21.785], [-3.187, 1.854, 21.784]]}, "structure_relaxed_in_r2scan": {"lattice_angstrom": [[4.783, 2.761, 0.0], [-4.783, 2.761, 0.0], [2.018, -0.735, 37.877]], "species": ["Zr", "Zr", "Zr", "C", "C", "C", "Zr", "Zr", "Zr", "N", "N", "N", "Zr", "Ga", "N", "N", "N", "Ga", "Ga", "Ga", "Ga", "Ga", "N", "N", "N", "Ga", "Ga", "Ga", "N", "N", "N", "Ga", "Ga", "Ga", "N", "N", "N", "Ga", "Ga", "Ga", "N", "N", "N", "Ga", "Ga", "Ga", "N", "N", "N", "Ga", "Ga", "Ga", "N", "N", "N", "Ga", "Ga", "Ga", "Zr", "Zr", "N", "N", "N", "Zr", "Zr", "Zr", "C", "C", "C", "Zr", "Zr", "Zr", "C", "C", "C", "Zr", "Zr", "Zr", "C", "C", "C"], "cartesian_positions_angstrom": [[-0.415, 3.505, -14.774], [2.767, 3.506, -14.753], [1.178, 0.737, -14.74], [2.775, 1.662, -13.317], [-0.426, 1.669, -13.316], [1.172, 4.418, -13.298], [-1.959, 2.608, -11.958], [4.315, 2.58, -12.021], [1.158, 2.559, -12.03], [-2.058, 0.758, -10.608], [-0.418, 3.506, -10.88], [1.149, 0.72, -10.321], [-1.497, 0.865, -8.555], [-3.146, 3.643, -8.315], [-1.498, 2.755, -7.584], [0.091, 0.041, -7.384], [1.779, 2.621, -7.408], [0.2, 3.672, -7.889], [1.006, 4.328, -9.937], [-1.556, 2.732, -5.56], [0.049, 0.012, -5.476], [1.685, 2.7, -5.482], [-3.122, 3.641, -4.85], [3.231, 3.68, -4.858], [0.049, 3.651, -4.91], [-3.188, 3.682, -2.917], [3.188, 3.682, -2.917], [0.0, 3.682, -2.917], [-1.594, 2.761, -2.277], [0.0, 0.0, -2.277], [1.594, 2.761, -2.277], [-1.594, 2.761, -0.32], [0.0, 0.0, -0.32], [1.594, 2.761, -0.32], [-3.188, 3.682, 0.32], [3.188, 3.682, 0.32], [0.0, 3.682, 0.32], [-3.188, 3.682, 2.277], [3.188, 3.682, 2.277], [0.0, 3.682, 2.277], [-1.594, 2.761, 2.917], [0.0, 0.0, 2.917], [1.594, 2.761, 2.917], [-1.591, 2.756, 4.873], [-0.001, 0.002, 4.872], [1.601, 2.763, 4.873], [-3.185, 3.681, 5.496], [3.191, 3.681, 5.522], [0.003, 3.681, 5.496], [-1.589, 0.92, 7.493], [-3.183, 3.682, 7.448], [0.005, 3.682, 7.448], [4.798, 2.756, 8.089], [1.59, 2.756, 8.089], [-1.588, 2.772, 8.089], [0.134, -0.071, 10.044], [1.474, 2.688, 10.043], [-1.586, 2.905, 10.044], [1.603, 0.928, 12.264], [0.013, 3.689, 12.264], [-1.584, 4.472, 13.46], [0.125, 1.912, 13.465], [-3.293, 1.912, 13.465], [-0.011, 0.012, 14.866], [-1.585, 2.74, 14.866], [1.623, 2.773, 14.867], [1.604, 0.924, 16.175], [0.007, 3.684, 16.174], [-1.584, 0.923, 16.173], [3.197, 1.836, 17.612], [-3.186, 1.847, 17.615], [0.015, 1.847, 17.615], [-1.586, 2.767, 18.974], [0.008, 0.003, 18.97], [1.602, 2.765, 18.971], [-1.587, 0.926, 20.367], [0.006, 3.688, 20.37], [1.602, 0.926, 20.371], [3.193, 1.844, 21.76], [0.01, 1.848, 21.765], [-3.182, 1.847, 21.763]]}}], "notes_on_the_results": {"notes": ["in cell 1 the two interfaces together hold much more N than the semiconductor's formula gives, as the search could add and remove atoms; a real contact with less N to draw on could have another barrier", "in its cell the two crystals have mixed, so the interface isn't abrupt: the barrier there is that of the mixed layer found, and not of the contact's own crystal and face, and the interface energy includes the heat of that reaction, as far as this thin cell and short search let it go", "the search could add or remove atoms at the chemical potentials given, as if from a reservoir, and the interface energy includes what that gained; had the two crystals been their only source, with pure elements left over, the same cells would give 1.55 J/m², or less if those elements reacted in turn"]}, "run_times": ["structure search with the learned potential PET-MAD, 2 runs (81 to 181 atoms): 466 to 763 s each on 16 vCPUs (AMD EPYC).", "r²SCAN relaxation in our DFT code (81 atoms): 227 s on 16 vCPUs (AMD EPYC).", "r²SCAN single point in our DFT code (81 atoms): 166 s on 16 vCPUs (AMD EPYC)."]}